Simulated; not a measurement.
{"formula": "NdPO4", "space_group": "P2_1/c", "property": "the elastic constants, and the bulk, shear and Young's moduli", "method": {"name": "small strains, starting from the crystal as relaxed in r²SCAN+D3", "program": "our DFT code", "run_in": "r²SCAN+D3", "as_run": ["Our DFT code strained the relaxed crystal, in r²SCAN+D3."], "in_general": "The cell is strained slightly along each independent direction, its atoms are relaxed, and the elastic constants are read from the stresses, in the ground state's own method and magnetic order. The moduli are Hill's means for a dense polycrystal at 0 K. They say how a perfect crystal gives at first, and nothing of when it yields or breaks. Our DFT code, VASP or ABINIT gives the forces and stresses, and our own scripts fit the constants to them. Outside our DFT code they also relax the atoms, and they correct VASP's stress for its cutoff.", "caveats": ["Our PAW files hold the 4f electrons of Nd in the core, as those of a trivalent ion, so its 4f moments and levels are left out unless a method treats that shell by name."]}, "notes": ["Our DFT code strained the relaxed crystal, in r²SCAN+D3."], "structure": {"cell": {"a": 6.395, "b": 6.96, "c": 8.132, "beta": 126.33}, "sites": [["Nd", "4e", 0.1809, 0.1577, 0.2813], ["P", "4e", 0.3106, 0.6627, 0.1971], ["O", "4e", 0.1179, 0.6668, 0.6187], ["O", "4e", 0.193, 0.505, 0.2515], ["O", "4e", 0.3351, 0.6055, 0.0264], ["O", "4e", 0.4111, 0.2128, 0.1242]], "relaxed_in": "r²SCAN+D3", "starting_structure": "a measured one from the Crystallography Open Database"}, "values": {"bulk_modulus_in_GPa": 130, "shear_modulus_in_GPa": 64, "Young's_modulus_in_GPa": 166}, "notes_on_the_results": {"notes": ["Elastic constants in GPa (atoms relaxed under strains of about 1%, x along a and y in the plane of a and b): C₁₁ = 281, C₁₂ = 73.6, C₁₃ = 76.5, C₂₂ = 245, C₂₃ = 77.6, C₃₃ = 214, C₄₄ = 58.7, C₅₅ = 52.8, C₆₆ = 55.5, C₁₅ = −0.4, C₂₅ = −19.9, C₃₅ = −16.7, C₄₆ = −15.6.", "A polycrystal, by Hill's mean: bulk modulus 130 GPa, shear modulus 64.3 GPa, Young's modulus 166 GPa, Poisson's ratio 0.29."]}, "run_times": {"this_calculation": ["Our DFT code, r²SCAN+D3 relaxation in a fixed cell for the elastic constants, 9 runs (24 atoms, 72 k-points): from 10 s (1 step) to 81 s (6 steps) on 16 vCPUs, summing to 6.2 min."]}}